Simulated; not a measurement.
{"formula": "NpIn3", "space_group": "Pm-3m", "property": "optical response and colour of a metal", "method": {"name": "r²SCAN", "program": "dft", "known_error": "In our tests on 21 metals, its reflectance near 633 nm missed the measured one by 4 percentage points in the median, but by 19 to 28 in copper, TiN and AuAl₂, and in an earlier test by 38 in VN."}, "notes": ["The spectrum is that of independent particles, without local fields or spin–orbit coupling. The free electrons' damping isn't calculated, but taken as 0.1 eV. The transitions between bands are smeared by 0.1 eV, and their lifetimes, which would smooth peaks and dips, are left out.", "A reflectance is a flat surface's at normal incidence, and the colour is that of its mirror reflection in daylight. They and ε are means over polarisations. The film is free-standing and has that mean ε, and the sunlight is AM1.5G. The sphere is far smaller than the wavelength, and a value for a range is a mean over photon energy.", "The lowest plasmon is taken as the first energy at which ε₁ rises through zero with an ε₂ under 2, or under 5 if that zero is sharp. The strongest peak of energy loss can lie far higher. Over 8 eV ε₁ often grazes zero, so the plasmon can be many eV wide, and another zero could have counted. Its energy hasn't been tested against measurement.", "The remaining notes are on the crystal's structure and ground state.", "A partly filled 5f shell has several states in r²SCAN, and a calculation can end in one that is up to 0.1 eV per atom above the lowest, with another gap and another ranking of the magnetic orders. In our tests, r²SCAN's volumes for metals with moments on uranium, plutonium or americium ran from 6% too small to 15% too large.", "The ground state's moments on neptunium are the spins alone, without the orbital moments that spin–orbit coupling brings. The real moments on neptunium, and their order, may be quite different, and in many such metals they vanish.", "DFT can miss strong correlation in the 5f bands of neptunium, so the real states at the Fermi level may be quite different.", "r²SCAN can give a metal moments that are too large, or that the real one lacks, and can choose the wrong order."], "caution": "Some of these results are doubtful; see the notes after them.", "structure": {"cell": {"a": 4.638}, "sites": [["Np", "1a", 0, 0, 0], ["In", "3c", 0, 0.5, 0.5]], "relaxed_in": "r²SCAN", "starting_structure": "a calculated one from the Materials Project"}, "values": {"lowest_plasmon_eV": 12.4, "interband_onset_eV": null, "reflectance_percent": {"450 nm": 61, "550 nm": 67, "633 nm": 68, "650 nm": 68}, "permittivity_at_633_nm": {"ε1": -12, "ε2": 29}, "interband_ε2": {"0.5 eV": 83, "0.75 eV": 46, "1 eV": 34, "1.25 eV": 36, "1.5 eV": 41, "2 eV": 28, "3 eV": 11, "5 eV": 9.5}, "plasmonic_quality_−ε1/ε2_at_633_nm": 0.42, "colour_CIELAB": {"L*": 86, "a*": -1, "b*": 5, "C*": 5}, "sunlight_absorbed_by_an_opaque_piece_percent": 34, "daylight_through_a_10_nm_film_percent": 19, "width_of_hyperbolic_range_eV": null, "absorption_of_a_small_sphere_in_water_um2_per_um3": {"400 to 700 nm": 15, "700 to 1350 nm": 3.7}, "mean_interband_ε2_from_800_to_2500_nm": 43}, "ground_state": {"method": "r²SCAN", "program": "dft", "energy_above_hull_meV_per_atom": 0, "magnetic_order": "antiferromagnetic", "kind_of_order_is_decided_in_this_method": false}, "notes_on_the_results": {"notes": ["The free electrons' plasma energy is 4.29 eV (4.4 along a, 4.2 along c and 4.2 along b). The mean ε₁ first rises through zero at 1.11 eV, but with an ε₂ of 35 that is too damped to count as a plasmon. The lowest zero that is sharp, or has little loss, is the plasmon at 12.40 eV.", "Up to 8 eV, the mean ε₂ of the transitions between bands has a local peak of 10 at 4.7 eV. It is already over 1 at 0.3 eV, the lowest energy that is looked at, so no onset is given. A clear window, in which it stays under 1 just above the plasmon, is looked for only where the plasmon lies under 5 eV.", "The absorption of a small sphere of it in water has no strong, clear peak between 0.5 and 5 eV, but rises to 56 μm² per μm³ by 5 eV. The sphere's plasmon needs ε₁ near −3.5 and a small ε₂.", "From 1.04 eV to 1.54 eV, ε₁ is negative for one polarisation and positive for another. But to count as hyperbolic it has to be larger in size than ε₂ in both, and no such range is 0.05 eV wide. Within that stretch it comes nearest at 1.41 eV, where ε is −6.7 + 39i along a and 7.0 + 41i along b.", "These are the figures of the magnetic order that is given, and can change much with that order. The plasma energy and colour can be far off if the moments are false. Correlation, which makes the electrons of a narrow f band heavier, is left out, so the real plasma energies are probably lower. Its magnetic order, with its orbitals, has less symmetry than the structure, and so adds to any difference between polarisations. Domains, or warmth, would average that part out. r²SCAN misplaces the f levels of Np, so the transitions from or to them are unreliable.", "The order of its spins splits polarisations that the structure makes alike, so its contrast between polarisations and any hyperbolic range may owe something to that order, and aren't given as values.", "The remaining notes are on the crystal's structure and ground state.", "Its orders lie further apart than couplings of spins could put them, mostly by their fillings of the 5f orbitals, so the order is in doubt."]}, "run_times": {"this_property": ["r²SCAN single point with independent-particle optics (8 atoms, 432 k-points, 80 empty bands, spin-polarised): 77 min on 4 vCPUs (AMD EPYC)."]}}